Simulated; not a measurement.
{"material": "amorphous SiO₂/largely crystalline HfO₂ with an oxide layer of 50% Dy and 50% Po", "family": "dipole layers between amorphous silica and largely crystalline hafnia", "design": {"dopant": "Dy", "codopant": "Po", "share": 50}, "added_cations_1e14_per_cm2": {"Dy": 3.63, "Po": 3.63}, "method": "Learned potentials made this structure. NEP89 quenched the two films, and PET-MAD relaxed them, and then, with every mass set to 25 u, melted the middle of the stack at 5000 K, held it at 3200 K for 4.5 ps, cooled it to 1400 K in 9 ps and then to 100 K, and relaxed it. r²SCAN in our DFT code at 500 eV (PAW, Γ point, dipole correction) then relaxed it for up to 12 steps, towards 0.12 eV/Å. Atoms tagged 0 stayed where the potentials put them, and those tagged 2 moved as one body. The undoped stacks' and crystalline oxides' values were calculated beforehand in our DFT code, with the same PAW files. A threshold shift is the vacuum step of a blank, which is the same stack with a layer of HfO₂, less this stack's. The learned potential is poor for open 4f shells, so it melted Y in place of Dy, and only the DFT relaxation tells the two apart. There Dy is trivalent, with its 4f electrons held in the core, so their levels are left out of the gap.", "check_against_measurements": "This method missed its check: for six elements, differences between mean shifts were 0.32 V off, where 0.25 was allowed and predicting no change gives 0.44. That supports a large change's direction, and not its size. The other quantities are unchecked. Measured with Dy alone, in other stacks: about −0.25 V from a 1 nm cap, of which an unknown share reached the interface (Van Elshocht et al., Journal of Vacuum Science and Technology B 27, 209, 2009). No measured shift was compared for Po.", "limits": "There is no silicon channel, gate metal or fixed charge, and the layer was put at the interface by hand. The potentials have no explicit long-range electrostatics. PET-MAD's energies favour large dipoles more than r²SCAN's do, so it probably exaggerates differences between layers. The slab's free faces can set its gap. The melt's height is fixed by an assumed volume for each oxide, which the added thickness mostly repeats.", "note": "This is one small glass. Its step scatters from glass to glass by 0.6 to 1.2 V, depending on the layer, so only the mean of many is a prediction. A state's shares are as our DFT code divides it among the atoms, and another division would give other shares.", "caution": "Some of these results are doubtful; see the notes after them.", "zero_of_the_shifts": "The blank only adds HfO₂ to HfO₂, which should shift nothing, yet its vacuum step lies 0.26 ± 0.05 V from that of the stack with no layer, for an unknown cause. So the zero of these shifts is unsure by about that much, and those from the blank were mostly more negative than the measured ones.", "threshold_shift_of_all_cells_V": {"mean": -0.681, "standard_error": 0.073, "cells": 126, "mean_from_the_stack_with_no_layer": -0.402}, "r2SCAN": {"vacuum_step_hafnia_less_silica_eV": -1.231, "slab_gap_eV": 3.19, "highest_filled_state_shares": {"Si": 0.03, "O": 0.95, "Hf": 0.0, "Dy": 0.02, "Po": 0.0}, "lowest_empty_state_shares": {"Si": 0.01, "O": 0.46, "Hf": 0.05, "Dy": 0.01, "Po": 0.47}, "threshold_shift_V": -0.395, "largest_force_left_eV_per_angstrom": 0.712, "dopants": {"Dy": {"effective_coordination_number": 5.78, "oxygen_bond_angstrom": 2.266, "share_of_its_oxygens_on_Si": 0.26, "share_of_its_oxygens_on_Hf": 0.63}, "Po": {"effective_coordination_number": 3.41, "oxygen_bond_angstrom": 2.058, "share_of_its_oxygens_on_Si": 0.29, "share_of_its_oxygens_on_Hf": 0.5}}, "Si_O_Si_bridges": 45, "oxygens_on_one_Si": 7, "O_O_bonds": 0}, "structure_from_the_learned_potentials": {"cell_angstrom": [10.5, 10.5, 29.0], "elements": "Si Si O O Si O O Si O Si Si Si O O O O Si Si O O O O Si O O O O O Si O Si O O O O O Si O Si O Si O O O O O O O O O Si O Si Si Si Si O Si O O O O O Si Si O O O O O O Si O O O O O O Hf O O O O O Hf O O Hf O Hf O O Hf O O O Hf Hf O Hf Hf O O Hf O O O O Hf Hf O Hf Hf Hf O O O O Hf O O O O O O O Hf O Hf Hf O O Hf O O O O Hf Hf Hf O Hf O O O O Dy Po Dy O O O O Po Po O O O Dy O Po O O O O Dy", "tags": "1001111011100101110100101010010110101001110001111110100011100001001110101122122121122222211111211212222112122221212111122211111121222121212111221111111111111111111111", "positions_angstrom": [[6.218, 6.529, 12.361], [10.06, 7.42, 6.12], [2.42, 7.739, 7.259], [3.714, 8.069, 9.585], [8.796, 2.901, 13.203], [8.604, 4.894, 10.047], [5.889, 5.186, 11.538], [6.4, 3.985, 6.667], [5.961, 2.774, 10.549], [2.304, 10.404, 11.904], [9.462, 8.981, 10.032], [7.18, 6.887, 5.814], [9.618, 8.591, 7.172], [3.488, 0.614, 12.669], [2.889, 2.609, 8.183], [2.686, 8.79, 11.839], [0.668, 4.812, 12.626], [8.707, 3.69, 8.95], [6.654, 5.325, 5.724], [10.196, 5.882, 11.912], [2.307, 5.9, 5.463], [6.117, 7.909, 5.083], [3.372, 4.613, 11.362], [0.992, 3.598, 6.657], [3.885, 4.301, 9.862], [8.722, 7.001, 5.254], [7.472, 0.789, 16.551], [6.251, 1.048, 8.231], [8.091, 9.01, 7.537], [4.245, 3.736, 12.396], [3.432, 8.661, 8.109], [2.068, 0.568, 10.437], [0.909, 0.048, 12.76], [0.709, 1.144, 8.104], [10.365, 3.442, 8.768], [4.889, 4.062, 7.236], [8.904, 6.182, 10.952], [2.571, 5.163, 7.937], [4.986, 8.916, 5.708], [3.228, 6.241, 11.503], [1.481, 0.048, 9.012], [0.412, 9.42, 9.447], [0.806, 8.001, 5.216], [0.138, 6.085, 6.881], [6.625, 2.439, 6.086], [5.953, 6.374, 13.935], [8.196, 2.221, 9.449], [7.75, 6.854, 11.879], [10.259, 3.638, 13.274], [9.441, 7.378, 10.007], [3.739, 7.725, 11.166], [2.778, 10.134, 8.102], [9.781, 0.066, 12.727], [1.266, 2.675, 7.992], [3.678, 4.028, 8.303], [6.469, 0.862, 6.606], [7.864, 5.993, 18.443], [5.959, 3.541, 12.017], [9.327, 10.107, 14.265], [7.447, 4.266, 7.866], [7.717, 10.283, 6.55], [4.834, 8.659, 7.315], [3.55, 8.438, 5.022], [6.723, 1.534, 9.777], [1.484, 5.181, 6.711], [7.299, 7.582, 7.3], [1.335, 5.688, 13.857], [8.228, 9.476, 9.086], [7.68, 3.797, 12.492], [5.354, 0.035, 5.681], [5.248, 7.84, 11.832], [2.321, 7.546, 5.644], [1.442, 3.954, 16.39], [7.853, 0.832, 20.306], [3.672, 4.316, 23.927], [6.117, 7.81, 23.975], [7.823, 7.712, 20.309], [6.437, 6.058, 22.163], [7.554, 0.81, 22.443], [5.08, 4.279, 20.053], [3.716, 6.055, 21.966], [8.425, 2.521, 14.77], [2.609, 7.816, 20.242], [8.971, 9.558, 21.966], [7.554, 4.309, 22.449], [8.925, 7.81, 23.924], [3.671, 0.811, 23.918], [2.305, 7.807, 22.444], [6.112, 0.806, 23.968], [1.315, 4.276, 18.471], [0.04, 2.49, 18.181], [2.368, 0.996, 16.326], [9.23, 9.602, 19.824], [4.253, 3.729, 15.628], [8.918, 0.812, 23.919], [7.705, 9.506, 18.52], [3.942, 9.936, 16.43], [10.219, 6.058, 23.552], [2.578, 2.577, 18.469], [2.305, 4.309, 22.449], [4.97, 9.556, 23.546], [6.436, 2.56, 22.16], [1.191, 9.559, 22.165], [6.523, 4.236, 18.65], [6.745, 4.503, 16.46], [6.116, 4.305, 23.978], [0.995, 7.92, 15.95], [8.964, 2.563, 21.966], [4.968, 6.057, 23.554], [2.302, 0.81, 22.447], [3.715, 2.566, 21.968], [9.315, 6.058, 19.87], [7.557, 7.808, 22.448], [3.994, 2.541, 19.858], [1.186, 6.058, 22.157], [2.572, 0.766, 20.291], [10.311, 7.9, 19.719], [7.012, 7.303, 16.491], [9.269, 2.572, 19.863], [8.923, 4.316, 23.924], [3.718, 9.556, 21.962], [1.185, 2.559, 22.157], [10.416, 0.776, 20.088], [5.103, 7.884, 19.941], [5.222, 9.721, 18.005], [10.416, 5.863, 18.021], [1.347, 0.913, 18.574], [10.269, 10.151, 17.79], [10.218, 9.558, 23.554], [3.874, 6.065, 19.803], [0.867, 7.806, 23.974], [0.861, 0.81, 23.976], [4.967, 2.559, 23.553], [2.565, 4.354, 20.289], [0.866, 4.306, 23.974], [7.832, 4.325, 20.319], [3.674, 7.809, 23.917], [3.89, 9.544, 19.839], [10.216, 2.559, 23.551], [6.606, 7.773, 18.61], [9.139, 6.908, 14.574], [6.636, 0.829, 18.642], [6.441, 9.557, 22.155], [8.964, 6.06, 21.966], [1.806, 4.166, 11.683], [9.31, 9.531, 11.571], [5.541, 0.238, 12.74], [2.502, 2.795, 15.195], [1.315, 7.714, 18.09], [5.384, 2.49, 18.155], [2.588, 9.678, 18.2], [9.105, 1.492, 12.436], [5.306, 6.038, 18.218], [8.448, 5.858, 16.313], [9.4, 0.873, 16.038], [2.593, 5.928, 18.24], [6.524, 0.343, 10.841], [5.068, 0.475, 15.181], [5.019, 6.171, 15.843], [5.114, 0.767, 20.048], [0.461, 7.58, 14.099], [10.399, 4.3, 20.036], [5.978, 2.281, 13.241], [7.842, 2.596, 18.454], [3.968, 8.096, 15.914], [6.147, 2.446, 15.436]]}, "structure_after_r2SCAN": {"cell_angstrom": [10.5, 10.5, 29.0], "elements": "Si Si O O Si O O Si O Si Si Si O O O O Si Si O O O O Si O O O O O Si O Si O O O O O Si O Si O Si O O O O O O O O O Si O Si Si Si Si O Si O O O O O Si Si O O O O O O Si O O O O O O Hf O O O O O Hf O O Hf O Hf O O Hf O O O Hf Hf O Hf Hf O O Hf O O O O Hf Hf O Hf Hf Hf O O O O Hf O O O O O O O Hf O Hf Hf O O Hf O O O O Hf Hf Hf O Hf O O O O Dy Po Dy O O O O Po Po O O O Dy O Po O O O O Dy", "tags": "1001111011100101110100101010010110101001110001111110100011100001001110101122122121122222211111211212222112122221212111122211111121222121212111221111111111111111111111", "positions_angstrom": [[6.374, 6.411, 12.271], [10.06, 7.42, 6.12], [2.42, 7.739, 7.259], [3.775, 8.047, 9.577], [8.892, 2.899, 13.033], [8.664, 4.89, 9.993], [5.953, 5.137, 11.405], [6.4, 3.985, 6.667], [5.968, 2.741, 10.434], [2.454, 10.46, 11.826], [9.514, 8.991, 9.968], [7.18, 6.887, 5.814], [9.618, 8.591, 7.172], [3.589, 0.751, 12.581], [2.889, 2.609, 8.183], [2.933, 8.863, 11.848], [0.753, 4.89, 12.604], [8.739, 3.689, 8.903], [6.654, 5.325, 5.724], [10.375, 5.941, 11.744], [2.307, 5.9, 5.463], [6.117, 7.909, 5.083], [3.456, 4.619, 11.37], [0.992, 3.598, 6.657], [3.896, 4.311, 9.856], [8.722, 7.001, 5.254], [7.718, 0.455, 16.145], [6.251, 1.048, 8.231], [8.091, 9.01, 7.537], [4.354, 3.743, 12.394], [3.432, 8.661, 8.109], [2.153, 0.598, 10.377], [1.059, 0.047, 12.658], [0.709, 1.144, 8.104], [10.4, 3.447, 8.763], [4.889, 4.062, 7.236], [9.038, 6.181, 10.847], [2.571, 5.163, 7.937], [4.986, 8.916, 5.708], [3.301, 6.251, 11.539], [1.501, 0.065, 8.993], [0.483, 9.401, 9.418], [0.806, 8.001, 5.216], [0.138, 6.085, 6.881], [6.625, 2.439, 6.086], [6.298, 6.091, 13.861], [8.251, 2.219, 9.393], [7.894, 6.781, 11.83], [10.257, 3.767, 13.184], [9.476, 7.392, 9.889], [3.866, 7.701, 11.154], [2.778, 10.134, 8.102], [9.926, 0.12, 12.594], [1.266, 2.675, 7.992], [3.678, 4.028, 8.303], [6.469, 0.862, 6.606], [8.49, 5.73, 17.65], [6.036, 3.469, 11.914], [9.54, 10.189, 14.116], [7.447, 4.266, 7.866], [7.717, 10.283, 6.55], [4.834, 8.659, 7.315], [3.55, 8.438, 5.022], [6.793, 1.523, 9.716], [1.484, 5.181, 6.711], [7.299, 7.582, 7.3], [1.345, 5.792, 13.831], [8.262, 9.505, 9.068], [7.729, 3.756, 12.345], [5.354, 0.035, 5.681], [5.385, 7.746, 11.828], [2.321, 7.546, 5.644], [1.759, 3.628, 15.882], [8.394, 0.592, 19.797], [4.239, 4.015, 23.415], [6.684, 7.509, 23.463], [8.384, 7.314, 19.773], [7.004, 5.757, 21.651], [8.121, 0.509, 21.931], [5.648, 3.936, 19.593], [4.283, 5.754, 21.455], [8.525, 2.484, 14.559], [3.152, 7.448, 19.679], [9.538, 9.257, 21.454], [8.121, 4.008, 21.937], [9.492, 7.509, 23.412], [4.238, 0.51, 23.406], [2.872, 7.506, 21.932], [6.679, 0.504, 23.456], [1.848, 3.964, 17.988], [0.61, 2.263, 17.764], [2.719, 0.674, 15.874], [9.78, 9.349, 19.294], [4.469, 3.354, 15.319], [9.486, 0.511, 23.407], [8.158, 9.207, 18.086], [4.232, 9.569, 16.038], [10.786, 5.757, 23.04], [3.147, 2.251, 17.952], [2.872, 4.008, 21.937], [5.537, 9.255, 23.034], [7.003, 2.259, 21.648], [1.758, 9.258, 21.653], [7.068, 3.941, 18.157], [6.832, 4.229, 16.063], [6.683, 4.004, 23.466], [1.346, 8.172, 15.62], [9.531, 2.262, 21.454], [5.535, 5.756, 23.042], [2.869, 0.509, 21.935], [4.282, 2.265, 21.456], [9.881, 5.806, 19.252], [8.124, 7.507, 21.936], [4.532, 2.231, 19.37], [1.753, 5.756, 21.646], [3.114, 0.494, 19.802], [10.856, 7.694, 19.113], [6.988, 7.183, 16.088], [9.818, 2.306, 19.378], [9.49, 4.015, 23.412], [4.285, 9.255, 21.45], [1.752, 2.258, 21.645], [10.971, 0.504, 19.649], [5.639, 7.636, 19.505], [5.597, 9.471, 17.548], [11.168, 5.606, 17.653], [1.85, 0.654, 18.102], [10.55, 10.114, 17.342], [10.785, 9.256, 23.042], [4.427, 5.735, 19.352], [1.434, 7.505, 23.462], [1.428, 0.509, 23.464], [5.534, 2.257, 23.041], [3.117, 4.071, 19.775], [1.433, 4.005, 23.463], [8.395, 4.052, 19.741], [4.242, 7.508, 23.405], [4.389, 9.258, 19.36], [10.783, 2.258, 23.039], [7.108, 7.483, 18.173], [9.319, 7.316, 14.512], [7.114, 0.495, 18.199], [7.008, 9.256, 21.643], [9.532, 5.759, 21.454], [1.913, 4.159, 11.754], [9.417, 9.528, 11.51], [5.609, 0.103, 12.566], [2.812, 2.443, 14.724], [1.988, 7.348, 17.517], [5.926, 2.187, 17.71], [2.993, 9.406, 17.789], [9.342, 1.563, 12.216], [5.891, 5.728, 17.907], [8.234, 5.8, 15.399], [9.637, 0.918, 15.888], [3.326, 5.506, 17.598], [6.676, 0.319, 10.754], [5.362, 0.1, 14.794], [5.025, 5.689, 15.78], [5.637, 0.461, 19.617], [0.62, 7.772, 13.883], [10.933, 4.024, 19.576], [6.077, 2.148, 13.037], [8.462, 2.266, 17.828], [4.06, 7.674, 15.756], [6.374, 2.142, 15.221]]}, "notes_on_the_results": {"known_limit": "Where our DFT code holds a lanthanide's 4f shell in the core, it uses pslibrary's PAW files with an added f projector. That projector was set by agreement with VASP, so a repeat in VASP isn't wholly independent. "}, "run_times": ["melt and quench of 2 cells with the learned potential PET-MAD, 64 runs (166 atoms): 2,064 to 7,037 s each on 4 vCPUs (AMD EPYC, Intel Xeon).", "r²SCAN relaxation in our DFT code, 128 runs (166 atoms): 518 to 2,985 s each on 16 vCPUs (AMD EPYC, Intel Xeon).", "HSE06 single point in our DFT code, 4 runs (166 atoms): 875 to 1,582 s each on 16 vCPUs (AMD EPYC, Intel Xeon)."]}